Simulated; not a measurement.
{"formula": "BaMnGe", "space_group": "P4/nmm", "property": "Bader charges", "method": {"name": "r²SCAN, with Bader's analysis of the density", "program": "our DFT code", "known_error": "In our tests on over 100 crystals, our DFT code's and VASP's mean charges of an element differed by 0.01 e in the median, and by about 0.3 e at most, in perchlorates, where our DFT code's match a calculation with all the electrons."}, "notes": ["A Bader charge is not an oxidation state: in a salt it's usually smaller, and in an alloy it also counts how the atoms share the space.", "Our own script averages the atoms' charges, and gives any maximum of the density on a bond between two like atoms of a non-metal or metalloid to those atoms.", "Electrons between the atoms, as in an electride, count as an atom's unless the density has a maximum there.", "The remaining notes are on the crystal's structure and ground state.", "r²SCAN can give a metal moments that are too large, or that the real one lacks, and can choose the wrong order.", "r²SCAN's large moments on Mn made several metals' volumes over 5% too large in our tests."], "values": {"mean_charges_e": {"Ba": 1.13, "Mn": 0.5, "Ge": -1.62}, "mean_basin_volumes_Å3": {"Ba": 31.0, "Mn": 16.0, "Ge": 33.7}}, "structure": {"origin_choice": 2, "cell": {"a": 4.498, "c": 7.985}, "sites": [["Ba", "2c", 0.25, 0.25, 0.3258], ["Mn", "2a", 0.75, 0.25, 0], ["Ge", "2c", 0.25, 0.25, 0.817]], "relaxed_in": "r²SCAN", "starting_structure": "a measured one from the Crystallography Open Database"}, "ground_state": {"method": "r²SCAN", "program": "our DFT code", "energy_above_hull_meV_per_atom": 0, "magnetic_order": "antiferromagnetic"}, "run_times": {"this_property": ["Our DFT code, r²SCAN single point with Bader charges (12 atoms, 256 k-points, spin-polarised): 21 s on 16 vCPUs (AMD EPYC)."]}}